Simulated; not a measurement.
{"formula": "Mg4Ir2SnGe", "space_group": "P-6m2", "property": "Bader charges", "method": {"name": "r²SCAN, with Bader's analysis of the density", "program": "our DFT code", "known_error": "In our tests on over 100 crystals, our DFT code's and VASP's mean charges of an element differed by 0.01 e in the median, and by about 0.3 e at most, in perchlorates, where our DFT code's match a calculation with all the electrons."}, "notes": ["Sites are numbered by element in the order of the structure's list, and are given only where an element's atoms differ by 0.05 e or more.", "A Bader charge is not an oxidation state: in a salt it's usually smaller, and in an alloy it also counts how the atoms share the space.", "Our own script averages the atoms' charges, and gives any maximum of the density on a bond between two like atoms of a non-metal or metalloid to those atoms.", "Electrons between the atoms, as in an electride, count as an atom's unless the density has a maximum there.", "The values leave out spin–orbit coupling."], "values": {"mean_charges_e": {"Mg": 1.55, "Ir": -2.94, "Sn": -0.02, "Ge": -0.31}, "charges_of_unlike_sites_e": {"Ir1": -3.04, "Ir2": -2.85}, "mean_basin_volumes_Å3": {"Mg": 6.4, "Ir": 37.1, "Sn": 24.1, "Ge": 22.2}}, "structure": {"cell": {"a": 4.414, "c": 8.663}, "sites": [["Mg", "2g", 0, 0, 0.3326], ["Mg", "2h", "1/3", "2/3", 0.1749], ["Ir", "1a", 0, 0, 0], ["Ir", "1d", "1/3", "2/3", 0.5], ["Sn", "1e", "2/3", "1/3", 0], ["Ge", "1f", "2/3", "1/3", 0.5]], "relaxed_in": "r²SCAN", "starting_structure": "a calculated one from the Open Quantum Materials Database"}, "ground_state": {"method": "r²SCAN", "program": "our DFT code", "energy_above_hull_meV_per_atom": 32, "magnetic_order": "none"}, "run_times": {"this_property": ["Our DFT code, r²SCAN single point with Bader charges (8 atoms, 726 k-points): 22 s on 4 vCPUs (AMD EPYC)."]}}